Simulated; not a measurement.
{"formula": "Ba4Bi2O", "space_group": "I4mm", "property": "point defect", "of": {"defect": "Bi vacancy", "site": ["Bi", "2a", 0, 0, 0.5276]}, "method": {"name": "HSE06 supercell at one k-point, with the atoms held where r²SCAN+rVV10 left them after a search in PBEsol, and corrected for its size", "program": "VASP 6.6.1, with our DFT code for the band gap and the permittivities, and pydefect 0.10.1 for the correction", "known_error": "Seven anion vacancies' levels were 0.5 eV from measured ones on average."}, "notes": ["Charges from +3 to −3 were calculated, in a supercell of 56 atoms whose images lie 10.5 Å apart. There, at one mean-value k-point, away from Γ, VASP relaxed 18 defect structures with PBEsol, and then, with r²SCAN+rVV10, the best at each charge that the defect held. A relaxation stops, often at its first step in the second functional, once it is predicted to gain under 4 meV more in the first or 8 meV in the second, and that gain is counted. One that runs out of steps may have up to 50 meV left. The size correction (after Kumagai and Oba) uses a static permittivity of 19 to 24 by axis. Of two sites it is on the one that is lowest at a charge of +3, by 0.29 eV in PBEsol. Its other charges were started only there, and on another site its levels may differ.", "A shallow level's depth isn't the hybrid's own, since the model takes its mass and permittivity from the study in r²SCAN.", "The remaining notes are on the crystal's structure and ground state.", "The ground state's two gaps alone don't show whether spin–orbit coupling has inverted the bands.", "Without spin–orbit coupling, the gap in r²SCAN+rVV10 of a compound of Pb, Bi or Po can be far wider than the real one, as it is in PbTe and Bi₂Te₃.", "With spin–orbit coupling a gap in r²SCAN+rVV10 is usually too narrow, unless the bands are inverted, so it needn't be nearer the real one than the gap without."], "values": {"host_band_gap_eV": 1.07, "stable_charges": [2, 1, 0], "transition_levels": [{"charges": "+2/+1", "above_valence_band_eV": 0.63, "below_conduction_band_eV": 0.44}, {"charges": "+1/0", "above_valence_band_eV": 1.07, "below_conduction_band_eV": 0.0, "kind": "shallow donor"}]}, "structure": {"cell": {"a": 5.26, "c": 18.766}, "sites": [["Ba", "2a", 0, 0, 0], ["Ba", "2a", 0, 0, 0.3436], ["Ba", "4b", 0, 0.5, 0.1632], ["Bi", "2a", 0, 0, 0.5276], ["Bi", "2a", 0, 0, 0.8023], ["O", "2a", 0, 0, 0.144]], "relaxed_in": "r²SCAN+rVV10", "starting_structure": "a calculated one from the Materials Project"}, "ground_state": {"method": "r²SCAN+rVV10", "program": "our DFT code", "energy_above_hull_meV_per_atom": 0, "magnetic_order": "none"}, "notes_on_the_results": {"notes": ["VASP then ran HSE06 on four of the defect's structures and on the perfect cell, with the atoms held. Those are the states that were stable in r²SCAN or might become so, and the hybrid hasn't tested any other charge. The valence-band top is the perfect cell's highest level, moved by r²SCAN's step from its k-point to the true top, and the gap of 1.1 eV is HSE06's by our DFT code. These values leave out spin–orbit coupling, which narrows the ground state's gap by 0.52 eV.", "As the Fermi level rises through the gap, the defect's charge goes from +2 to +1, then 0. (+2/+1) lies 0.63 eV above the valence-band top and 0.44 eV below the conduction-band bottom. (+1/0) is shallow: no deeper state of its electron was found, and a hydrogen-like model with a calculated band mass of 0.22 free-electron masses binds it by under 0.01 eV. No negative state was found to be stable in the gap (though the crossing (+1/−1) lies only 0.28 eV inside the conduction band).", "Counting from the valence-band top, the study from r²SCAN+rVV10's energies, in the same gap, has (+2/+1) at 0.62 eV; (+1/0) shallow, under 0.01 eV from the conduction-band bottom by a hydrogen-like model.", "At a charge of +2, with one unpaired electron, its 9 nearest Ba (at first 3.45 to 3.76 Å away) move by 0.1 to 0.3 Å outwards. At a charge of +1, its 9 nearest Ba (at first 3.45 to 3.76 Å away) move by up to 0.1 Å outwards and 0.1 Å inwards."]}, "run_times": {"this_property": ["Our DFT code, r²SCAN single point, 2 runs (7 atoms): 6 s (36 k-points) and 18 s (147 k-points) on 4 vCPUs (Intel Xeon).", "Our DFT code, r²SCAN single point with band energies, 2 runs (7 atoms, 100 k-points): 8 s (bands at 3 k-points) and 15 s (bands at 59 k-points) on 4 vCPUs.", "Our DFT code, HSE06 single point with band energies (7 atoms, 75 k-points, bands at 1 k-point): 65 s on 16 vCPUs (AMD EPYC).", "Our DFT code, r²SCAN single point with band energies (7 atoms, 64 k-points, bands at 4 k-points): 9 s on 4 vCPUs (AMD EPYC).", "Our DFT code, r²SCAN DFPT Γ-point phonons, permittivity and Born charges with their ground state (7 atoms, 100 k-points, 600-point k-mesh for the density and further k-points of its own for the field's response): 52 s on 16 vCPUs (AMD EPYC).", "pydefect, finite-size charge corrections, 24 runs: 2 to 5 s each on 4 vCPUs, summing to 61 s.", "Its runs, timed or not, include those on the perfect crystal, and the semilocal search for the defect's structures."]}}